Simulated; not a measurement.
{"formula": "K2USnTe4", "space_group": "P2/m", "property": "orbital make-up of the electronic states", "method": {"name": "r²SCAN+rVV10, with Löwdin's projections of the states", "program": "our DFT code", "known_error": "In our tests on 61 crystals, our DFT code and VASP agreed within 0.05 eV on a centre and 1 point on a share nine times in ten, but another choice of orbitals often changes a share by 10 to 60% of itself, and typically moves a centre by 0.1 eV, or by 0.3 for an early metal's d and 0.7 for a metal's p."}, "notes": ["Our DFT code projects the states on free atoms' orbitals, made orthogonal by Löwdin's method, and our own script averages over energy, so counts and shares are approximate.", "A shell's centre is the mean energy of the middle 80% of its filled states, over all its element's atoms, and its marks are the means around their 10% and 90% points. Its count includes its share of the bonds, so a formally empty shell has one too.", "Energies are from the valence-band top, and states are counted down to −12 eV, or −17 for K 3p, U 6d, Sn 5s, Sn 5p, Te 5s and Te 5p. A shell may have gaps between its marks, so its centre is a mean and needn't be a level. Weight in a distant band can pull a mark far out, and the centre too.", "In reality the 5f states of U are much changed by spin–orbit coupling and by correlation, which are left out, so their figures are only a rough guide.", "The shares of the highest filled and the lowest empty state are means over any states that are degenerate with them. Those within 0.3 eV can differ, since a flatter band nearby can outweigh that state.", "The rest of the states lies in shells that aren't named, such as most elements' outer s, or in no orbital, as between the atoms. Most metals' empty p shells aren't projected on, so their neighbours' counts and shares take in part of that weight.", "The d shell of U is wide enough to take in part of the neighbours' states, so its weight in the filled states can be too high.", "These states are calculated without spin–orbit coupling, which would split Sn 5p and Te 5p.", "The remaining notes are on the crystal's structure and ground state.", "A partly filled 5f shell has several states in r²SCAN, and a calculation can end in one that is up to 0.1 eV per atom above the lowest, with another gap and another ranking of the magnetic orders.", "The ground state's moments on uranium are the spins alone, without the orbital moments that spin–orbit coupling brings. The real moments on uranium, and their order, may be quite different, or they may vanish.", "With moments on an open 5f shell, the gap in r²SCAN+rVV10 was typically one to two thirds of HSE06's in our tests, both without spin–orbit coupling, which may narrow them.", "With spin–orbit coupling a gap in r²SCAN+rVV10 is usually too narrow, so it needn't be nearer the real one than the gap without.", "r²SCAN+rVV10 can choose the wrong magnetic order, or give one to a crystal that really has none."], "structure": {"cell": {"a": 7.977, "b": 4.559, "c": 8.359, "beta": 107.72}, "sites": [["K", "1a", 0, 0, 0], ["K", "1e", 0.5, 0.5, 0], ["U", "1f", 0, 0.5, 0.5], ["Sn", "1g", 0.5, 0, 0.5], ["Te", "2m", 0.2304, 0, 0.7107], ["Te", "2n", 0.2497, 0.5, 0.2899]], "relaxed_in": "r²SCAN+rVV10", "starting_structure": "a calculated one from the Alexandria database"}, "values": {"filled_shells": {"K 3p": {"electrons_per_atom": 6.0, "centre_eV": -14.15, "lower_mark_eV": -14.3, "upper_mark_eV": -14.0}, "U 6d": {"electrons_per_atom": 2.4, "centre_eV": null, "lower_mark_eV": null, "upper_mark_eV": -1.0}, "U 5f": {"electrons_per_atom": 2.9, "centre_eV": -0.69, "lower_mark_eV": -1.7, "upper_mark_eV": -0.2}, "Sn 5s": {"electrons_per_atom": 1.9, "centre_eV": -5.47, "lower_mark_eV": -8.6, "upper_mark_eV": -0.4}, "Sn 5p": {"electrons_per_atom": 1.8, "centre_eV": null, "lower_mark_eV": null, "upper_mark_eV": -1.7}, "Te 5s": {"electrons_per_atom": 1.7, "centre_eV": -10.51, "lower_mark_eV": -11.0, "upper_mark_eV": -9.1}, "Te 5p": {"electrons_per_atom": 4.6, "centre_eV": -1.99, "lower_mark_eV": -3.4, "upper_mark_eV": -0.9}}, "shares_within_0.3_eV_of_the_valence_band_top_percent": {"Te 5p": 42, "U 5f": 35, "Sn 5s": 13, "U 6d": 6, "Sn 5p": 1, "the rest": 2}, "shares_within_0.3_eV_of_the_conduction_band_bottom_percent": {"U 5f": 75, "Te 5p": 19, "Sn 5s": 1, "U 6d": 1, "Sn 5p": 1, "the rest": 3}, "shares_of_the_highest_filled_state_percent": {"U 5f": 70, "Te 5p": 29, "the rest": 1}, "shares_of_the_lowest_empty_state_percent": {"U 5f": 83, "Te 5p": 14, "Te 5s": 1, "the rest": 3}}, "ground_state": {"method": "r²SCAN+rVV10", "program": "our DFT code", "energy_above_hull_meV_per_atom": 1, "magnetic_order": "antiferromagnetic"}, "notes_on_the_results": {"notes": ["Part of U 6d lies far down, among the s bands, which pull its lower mark down to −10.5 eV, and can pull its centre too, which comes out at −3.21 eV, so neither is given as a value.", "Part of Sn 5p lies far down, among the s bands, which pull its lower mark down to −9.9 eV, and can pull its centre too, which comes out at −3.46 eV, so neither is given as a value.", "The highest energy at which K 3p holds most of the states is −13.97 eV, and the next band begins 2.50 eV above that."]}, "run_times": {"this_property": ["Our DFT code, r²SCAN+rVV10 single point with density of states, 2 runs (16 atoms, 360-point k-mesh for the density of states, spin-polarised): 2.7 min (63 k-points) and 4.8 min (180 k-points) on 16 vCPUs (Intel Xeon)."]}}